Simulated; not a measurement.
{"formula": "Ir2HfGa", "space_group": "I4/mmm", "property": "Mössbauer parameters", "of": {"nucleus": "193Ir"}, "method": {"name": "r²SCAN", "program": "dft", "known_error": "These runs use's own PAW data, which differ from the ground state's."}, "notes": ["Spin–orbit coupling is left out, which can move the gradients at and beside Ir and Hf. In our tests it moved some heavy elements' by next to nothing, and Bi's in Bi₂Se₃ by over half."], "values": {"sites": {"Ir": {"isomer_shift_mm_per_s": -0.02, "quadrupole_splitting_mm_per_s": 2.08, "Vzz_1e21_V_per_m2": 13.5, "asymmetry": 0, "Vzz_axis": "along c"}}}, "structure": {"cell": {"a": 4.189, "c": 7.102}, "sites": [["Ir", "4d", 0, 0.5, 0.25], ["Hf", "2a", 0, 0, 0], ["Ga", "2b", 0, 0, 0.5]], "relaxed_in": "r²SCAN", "starting_structure": "a calculated one from the Open Quantum Materials Database"}, "ground_state": {"method": "r²SCAN", "program": "dft", "energy_above_hull_meV_per_atom": 0, "magnetic_order": "none"}, "notes_on_the_results": {"notes": ["The parameters are for atoms at rest. Velocities are for the γ ray of 73 keV. The splitting has the sign of eQVzz, for the ground level's tabulated quadrupole moment Q of +751 mb (Stone, IAEA, INDC(NDS)-0833, 2021).", "By Löwdin's projections in the DFT code, Ir's d orbitals hold 8.05 electrons, and dxy + dx²−y² − (dxz + dyz)/2 − dz² is −0.09, with z along the axis of Vzz. These counts move charge from anions to cations, so they compare only between sites with like neighbours, and to about 0.03 electron. A positive imbalance makes Vzz more positive, but uneven p orbitals, which aren't counted, often outweigh it.", "The isomer shift is against Ir metal, from the density at the nucleus by a straight line that is fitted to the measured shifts of 7 sites. So few sites make the known error itself unsure, and five of them are complex ions, which we calculated in salts of our own choice."]}, "run_times": {"this_property": ["r²SCAN single point with electric field gradients (4 atoms, 16,384 k-points): 82 s on 4 vCPUs (Intel Xeon).", "r²SCAN single point with electric field gradients on a coarser k-mesh as a check (4 atoms, 6,400 k-points): 18 s on 4 vCPUs (Intel Xeon).", "r²SCAN single point (4 atoms, 3,456 k-points): 24 s on 4 vCPUs (AMD EPYC).", "Together these used 8.3 vCPU-minutes."]}}